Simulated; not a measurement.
{"formula": "SrZn3(CO3)4", "space_group": "R32", "property": "electric field gradients and quadrupole couplings", "method": {"name": "r²SCAN", "program": "dft", "known_error": "In our tests on 74 crystals, 83 quadrupole couplings of various elements lay typically 10% from the measured ones, and within 25% four times in five, though small ones can be far off."}, "notes": ["The gradients are for atoms at rest. Vzz is the tensor's principal value of largest size. A coupling is the size of eQVzz/h, for the isotope's tabulated quadrupole moment Q (Stone, IAEA, INDC(NDS)-0833, 2021). A site's number counts its element's sites in the structure's order.", "The remaining notes are on the crystal's structure and ground state.", "The gap in r²SCAN is typically 20 to 30% too narrow, by our tests."], "caution": "Some of these results are doubtful; see the notes after them.", "structure": {"cell": {"a": 9.602, "c": 7.932}, "sites": [["Sr", "3a", 0, 0, 0], ["Zn", "9d", 0.5419, 0, 0], ["C", "3b", 0, 0, 0.5], ["C", "9e", 0.4543, 0, 0.5], ["O", "9e", 0.5895, 0, 0.5], ["O", "9e", 0.8657, 0, 0.5], ["O", "18f", 0.0096, 0.2099, 0.1882]], "relaxed_in": "r²SCAN", "starting_structure": "a calculated one from the Alexandria database"}, "values": {"sites": {"Sr": {"Vzz_1e21_V_per_m2": -5.34, "asymmetry": 0.0, "isotope": "87Sr", "quadrupole_coupling_size_MHz": 39.4, "highest_NQR_line_MHz": 6.57}, "Zn": {"Vzz_1e21_V_per_m2": 0.98, "asymmetry": 0.52, "Vzz_axis": "at 72° to its shortest bond (to O)", "isotope": "67Zn", "quadrupole_coupling_size_MHz": 2.9, "highest_NQR_line_MHz": 0.829}, "C1": {"Vzz_1e21_V_per_m2": 2.91, "asymmetry": 0.0}, "C2": {"Vzz_1e21_V_per_m2": 2.91, "asymmetry": 0.08}, "O1": {"Vzz_1e21_V_per_m2": 12.4, "asymmetry": 0.85, "isotope": "17O", "quadrupole_coupling_size_MHz": 7.65, "highest_NQR_line_MHz": 2.07}, "O2": {"Vzz_1e21_V_per_m2": -13.5, "asymmetry": 0.91, "isotope": "17O", "quadrupole_coupling_size_MHz": 8.34, "highest_NQR_line_MHz": 2.24}, "O3": {"Vzz_1e21_V_per_m2": 12.8, "asymmetry": 0.95, "isotope": "17O", "quadrupole_coupling_size_MHz": 7.94, "highest_NQR_line_MHz": 2.11}}}, "ground_state": {"method": "r²SCAN", "program": "dft", "energy_above_hull_meV_per_atom": 29, "magnetic_order": "none"}, "notes_on_the_results": {"notes": ["Where the asymmetry is near 1, Vzz's sign and axis say little."]}, "run_times": {"this_property": ["r²SCAN single point with electric field gradients (20 atoms, 176 k-points): 21 s on 4 vCPUs (AMD EPYC)."]}}